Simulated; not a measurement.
{"formula": "K2MgHfS4", "space_group": "P2/m", "property": "orbital make-up of the electronic states", "method": {"name": "r²SCAN, with Löwdin's projections of the states", "program": "our DFT code", "known_error": "In our tests on 61 crystals, our DFT code and VASP agreed within 0.05 eV on a centre and 1 point on a share nine times in ten, but another choice of orbitals often changes a share by 10 to 60% of itself, and typically moves a centre by 0.1 eV, or by 0.3 for an early metal's d and 0.7 for a metal's p."}, "notes": ["Our DFT code projects the states on free atoms' orbitals, made orthogonal by Löwdin's method, and our own script averages over energy, so counts and shares are approximate.", "A shell's centre is the mean energy of the middle 80% of its filled states, over all its element's atoms, and its marks are the means around their 10% and 90% points. Its count includes its share of the bonds, so a formally empty shell has one too.", "Energies are from the valence-band top, and states are counted down to −17 eV. A shell may have gaps between its marks, so its centre is a mean and needn't be a level. Weight in a distant band can pull a mark far out, and the centre too.", "The shares of the highest filled and the lowest empty state are means over any states that are degenerate with them. Those within 0.3 eV can differ, since a flatter band nearby can outweigh that state.", "The rest of the states lies in shells that aren't named, such as most elements' outer s, or in no orbital, as between the atoms. Most metals' empty p shells aren't projected on, so their neighbours' counts and shares take in part of that weight.", "These states are calculated without spin–orbit coupling, which would split Hf 5d.", "The remaining notes are on the crystal's structure and ground state.", "The gap in r²SCAN is typically 20 to 30% too narrow, by our tests."], "values": {"filled_shells": {"K 3p": {"electrons_per_atom": 6.0, "centre_eV": -13.25, "lower_mark_eV": -13.6, "upper_mark_eV": -12.7}, "Hf 5d": {"electrons_per_atom": 2.5, "centre_eV": null, "lower_mark_eV": null, "upper_mark_eV": -1.4}, "S 3p": {"electrons_per_atom": 5.1, "centre_eV": -1.85, "lower_mark_eV": -3.5, "upper_mark_eV": -0.5}}, "shares_within_0.3_eV_of_the_valence_band_top_percent": {"S 3p": 97, "Hf 5d": 1, "the rest": 2}, "shares_within_0.3_eV_of_the_conduction_band_bottom_percent": {"Hf 5d": 76, "S 3p": 9, "the rest": 15}, "shares_of_the_highest_filled_state_percent": {"S 3p": 98, "the rest": 2}, "shares_of_the_lowest_empty_state_percent": {"Hf 5d": 76, "S 3p": 6, "the rest": 18}}, "structure": {"cell": {"a": 6.628, "b": 3.811, "c": 7.573, "beta": 107.04}, "sites": [["K", "1a", 0, 0, 0], ["K", "1e", 0.5, 0.5, 0], ["Mg", "1f", 0, 0.5, 0.5], ["Hf", "1g", 0.5, 0, 0.5], ["S", "2m", 0.2396, 0, 0.6891], ["S", "2n", 0.2776, 0.5, 0.3048]], "relaxed_in": "r²SCAN", "starting_structure": "a calculated one from the Alexandria database"}, "ground_state": {"method": "r²SCAN", "program": "our DFT code", "energy_above_hull_meV_per_atom": 0, "magnetic_order": "none"}, "notes_on_the_results": {"notes": ["Part of Hf 5d lies far down, among the s bands, which pull its lower mark down to −11.3 eV, and can pull its centre too, which comes out at −3.53 eV, so neither is given as a value.", "The highest energy at which K 3p holds most of the states is −12.84 eV, and the next band begins 0.05 eV above that."]}, "run_times": {"this_property": ["Our DFT code, r²SCAN single point with density of states (8 atoms, 112 k-points, 1,080-point k-mesh for the density of states): 19 s on 16 vCPUs (AMD EPYC)."]}}